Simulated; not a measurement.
{"formula": "K2AlF5·H2O", "space_group": "Cmcm", "property": "point defect", "of": {"defect": "F vacancy", "site": ["F", "8e", 0.1967, 0, 0]}, "method": {"name": "r²SCAN supercell at one k-point, searched from several starting structures in PBEsol, corrected for its size, and set against HSE06's band edges", "program": "VASP 6.6.1, with our DFT code for the band edges and the permittivity, and pydefect 0.10.1 for the correction", "known_error": "Seven anion vacancies' levels were 0.6 eV from measured ones on average; formation energies were 0.5 eV off for Schottky and Frenkel pairs, nearly all in halides, and a like calculation of neutral oxygen vacancies was 0.8 eV off."}, "notes": ["The remaining notes are on the crystal's structure and ground state.", "The gap in r²SCAN is typically 20 to 30% too narrow, by our tests."], "caution": "Some of these results are doubtful; see the notes after them.", "structure": {"cell": {"a": 9.045, "b": 7.992, "c": 7.489}, "sites": [["K", "8g", 0.2161, 0.2809, 0.25], ["Al", "4a", 0, 0, 0], ["O", "4c", 0, 0.5315, 0.25], ["H", "8f", 0, 0.3938, 0.6474], ["F", "4c", 0, 0.0016, 0.25], ["F", "8e", 0.1967, 0, 0], ["F", "8f", 0, 0.2238, 0.5]], "relaxed_in": "r²SCAN", "starting_structure": "a measured one from the Crystallography Open Database"}, "values": {"host_band_gap_eV": 8.35, "stable_charges": [1, 0, -1], "transition_levels": [{"charges": "+1/0", "above_valence_band_eV": 6.36, "below_conduction_band_eV": 1.99}, {"charges": "0/-1", "above_valence_band_eV": 7.46, "below_conduction_band_eV": 0.89}], "formation_energy_with_fermi_level_at_valence_band_top_eV": {"+1": -2.73, "0": 3.63, "-1": 11.09}, "formation_energy_with_fermi_level_in_mid_gap_eV": 1.45, "growth_for_these_energies": {"favours_the_defect": "most", "chemical_potentials_from_elements_at_0_K_eV": {"F": -3.37}, "in_equilibrium_with": ["H₂ gas at 1000 K and 1 bar", "solid K₃AlF₆ from the Materials Project", "solid Al(OH)₃ from the Materials Project"]}, "opposite_growth": {"chemical_potentials_from_elements_at_0_K_eV": {"F": -2.52}, "in_equilibrium_with": ["O₂ gas at 1000 K and 1 bar", "solid K₂AlF₅ (structure by analogy)", "solid KHF₂ from the Materials Project", "solid (H₃O)₂KAlF₆ from the Materials Project"], "adds_to_formation_energy_eV": 0.85}, "unpaired_electrons": {"+1": 0, "0": 1, "-1": 0}, "capture_of_a_carrier": {"charge_before": 0, "captures": "hole", "zero_phonon_line_eV": 6.36, "relaxation_energy_eV": 2.38, "mean_phonon_energy_meV": 58, "huang_rhys_factor": 41.0, "classical_barrier_to_nonradiative_capture_eV": 1.66, "emission_peak_if_radiative_eV": 3.98, "emission_width_at_300_K_eV": 0.97}}, "ground_state": {"method": "r²SCAN", "program": "our DFT code", "energy_above_hull_meV_per_atom": 0, "magnetic_order": "none"}, "notes_on_the_results": {"notes": ["Charges from +1 to −1 were calculated, in a supercell of 88 atoms whose images lie 11.0 Å apart. There, at one mean-value k-point, away from Γ, VASP relaxed seven defect structures with PBEsol, and then, with r²SCAN, the best at each charge that the defect held. A relaxation stops, often at its first step in the second functional, once it is predicted to gain under 4 meV more in the first or 8 meV in the second, and that gain is counted. One that runs out of steps may have up to 50 meV left. The size correction (after Kumagai and Oba) uses a static permittivity of 5.5 to 6.1 by axis. Of three sites it is on the one that is lowest at a charge of +1, by 0.11 and 0.62 eV in PBEsol. Its other charges were started only there, and on another site its levels may differ.", "Aligned by the mean electrostatic potential, HSE06's valence-band top lies 0.98 eV below r²SCAN's, and its conduction-band bottom 0.27 eV above r²SCAN's, whose gap is 7.11 eV with the supercell's settings. Unless it is said below, a deep level stays put while those edges move, so its depth changes by that edge's shift.", "At a charge of +1, its nearest Al (at first 1.78 Å away) moves about 0.1 Å outwards. At a charge of 0, with one unpaired electron and 31% of the atoms' spin on one Al, its nearest Al (at first 1.78 Å away) moves about 0.05 Å inwards. At a charge of −1, its nearest Al (at first 1.78 Å away) moves about 0.2 Å inwards.", "At a charge of 0 the defect can capture a hole from the valence-band top, which frees 6.36 eV. The atoms then move, by 4.9 amu^½ Å in mass-weighted distance, and give 2.38 eV to phonons, so the emission peaks at 3.98 eV. Of that relaxation, 0.68 eV is the correction for the cell's size, mostly for the ions' polarisation beyond it. The motion and its forces are only those within the cell. By the forces that set off that motion, the phonons' mean energy is 58 meV, and so the Huang–Rhys factor is 41. That makes the band 0.88 eV wide at half its height in the cold, and 0.97 eV at 300 K. The two states' parabolas cross 1.7 eV up, which is the classical barrier to capture without light. Any error in HSE06's gap passes into these energies. Stiff modes rule the phonons' mean energy, so the Huang–Rhys factor is a lower bound. The hole is taken from its band's edge, though by this method it first traps itself in this crystal, by 1.86 eV, which would lower the zero-phonon line by as much. In our tests in GaN, this method's emission peaks were 0.15 to 0.9 eV too low.", "F₂, H₂ and O₂ are taken as no richer than at 1000 K and 1 bar, and all else is at 0 K. With the Fermi level less than 2.73 eV above the valence-band top its energy is below zero, so it would form until it had pushed the Fermi level back.", "HSE06 often makes so wide a gap too narrow, by a few tenths of an eV or, in the widest, by over 2 eV, so levels may lie further from one edge or both than is given, and one just inside the true gap may be missed. The edges' error also passes into the formation energies of charged states, and of those with a shallow or localised carrier."]}, "run_times": {"this_property": ["Our DFT code, r²SCAN single point (22 atoms, 36 k-points): 26 s on 4 vCPUs (Intel Xeon).", "Our DFT code, HSE06 single point (22 atoms, 3×3×3 k-mesh): 17 s on 16 vCPUs (AMD EPYC).", "Our DFT code, r²SCAN single point with band energies (22 atoms, 64 k-points, bands at 4 k-points): 22 s on 4 vCPUs (Intel Xeon).", "Our DFT code, r²SCAN DFPT Γ-point phonons, permittivity and Born charges with their ground state (22 atoms, 36 k-points, further k-points of its own for the field's response): 30 s on 16 vCPUs (AMD EPYC).", "pydefect, finite-size charge corrections, 8 runs: 2 to 3 s each on 4 vCPUs, summing to 19 s.", "Its runs, timed or not, include those on the perfect crystal, and any on an element, but not those behind its hull of competing phases."]}}